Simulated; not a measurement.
{"formula": "Ca2Al2Sn2O9", "space_group": "Pbcn", "property": "large polarons", "method": {"name": "r²SCAN, by Fröhlich's model and Feynman's solution of it, from the band masses, the Born charges and the vibrations at Γ", "program": "dft", "known_error": "In our tests on six simple semiconductors and halides, the electrons' coupling lay within 20% of the value that follows from measurements in five (listed by Devreese, arXiv:cond-mat/0004497) and was half of it in CuCl (whose measured phonon we took from memory), and holes, edges of d or f bands and compounds of Pb, Bi or Po weren't tested."}, "notes": ["Spin–orbit coupling is left out. Where an edge is made of the levels of Sn, other than s levels, it can change that carrier's mass severalfold, and the other values change with the mass.", "Masses are in electron masses, at the polar phonons' energy from each band edge, and α is the Fröhlich coupling. The model leaves out short-range forces, which can trap a carrier whatever its α.", "Here k is in the reciprocal vectors of the cell that is given.", "The remaining notes are on the crystal's structure and ground state.", "The gap in r²SCAN is typically 20 to 30% too narrow, by our tests."], "values": {"electron_frohlich_coupling": 1.73, "electron_polaron_binding_meV": 125, "electron_polaron_mass_m_e": 0.57, "hole_frohlich_coupling": null, "hole_polaron_binding_meV": null, "hole_polaron_mass_m_e": null, "mean_longitudinal_polar_phonon_meV": 70}, "structure": {"cell": {"a": 8.995, "b": 5.5, "c": 14.914}, "sites": [["Ca", "8d", 0.0669, 0.1376, 0.1459], ["Al", "8d", 0.1568, 0.3093, 0.5286], ["Sn", "8d", 0.1554, 0.3661, 0.834], ["O", "4c", 0, 0.4732, 0.25], ["O", "8d", 0.0146, 0.2279, 0.9259], ["O", "8d", 0.1618, 0.3089, 0.4095], ["O", "8d", 0.1674, 0.0353, 0.7723], ["O", "8d", 0.2271, 0.4199, 0.0717]], "relaxed_in": "r²SCAN", "starting_structure": "a measured one from the Crystallography Open Database"}, "ground_state": {"method": "r²SCAN", "program": "dft", "energy_above_hull_meV_per_atom": 0, "magnetic_order": "none"}, "notes_on_the_results": {"notes": ["ε∞ is 3.37 and ε₀ is 9.49, and 1/ε∞ − 1/ε₀, as a mean over directions, is 0.191. The longitudinal polar modes that screen most lie between 38 and 112 meV.", "Electrons, at Γ: the conductivity mass is 0.41, and α uses ⟨√m⟩² = 0.40. Summed over the polar modes, α is 1.73, and with a mean phonon of 70 meV the length √(ħ/2mω) is 11.6 Å. The polaron is bound by 125 meV, and its mass is 0.57.", "Holes, at a point near k = (0, 0.1, 0): by our interpolation, one of their bands is flat, or curves the other way, in some direction, so no mass is given, and the model isn't applied.", "Each band within 0.12 eV of an edge is calculated out to 0.4 Å⁻¹ from it, and interpolated smoothly between the calculated directions. The conductivity mass is from the carriers' mean squared speed in those bands, by Boltzmann's weights. Their kT is set to two fifths of the phonons' energy, so that a parabolic band's current would be carried at that energy.", "For the coupling and the range of masses, a band is taken as a parabola in each direction, which understates α and the polaron's mass where it flattens further out. Where it doesn't reach the phonons' energy, the parabola is fitted where it comes nearest to that, and is rough. In the coupling, a split-off band counts by its Boltzmann factor at 300 K, or is left out if it's over 0.04 eV away and flat in some direction. A polaron's mass is the conductivity mass times the factor that Feynman's whole solution gives for the ellipsoid that best fits its band."]}, "run_times": {"this_property": ["r²SCAN DFPT Γ-point phonons, permittivity and Born charges with their ground state (60 atoms, 12 k-points, further k-points of its own for the field's response): 10 s on one H100 GPU.", "r²SCAN single point with band energies, 2 runs (60 atoms, 12 k-points): 53 s (bands at 56 k-points) and 60 s (bands at 99 k-points) on 16 vCPUs.", "r²SCAN single point with band energies (60 atoms, 12 k-points, bands at 1 k-point): 28 s on 4 vCPUs (Intel Xeon).", "r²SCAN single point with band energies (60 atoms, 12 k-points, bands at 169 k-points): 2.4 min on 16 vCPUs (Intel Xeon).", "Together these used 70 vCPU-minutes and 10 s of an H100."]}}